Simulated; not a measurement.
{"formula": "Hg2ReF6", "space_group": "P-31m", "property": "relaxed structure and formation energy", "method": {"name": "r²SCAN+rVV10", "program": "our DFT code", "known_error": "On layered crystals in our tests, it missed measured formation enthalpies by 0.08 eV per atom and volumes by 1.9% on average; but in 131 F-rich crystals, r²SCAN+rVV10, mostly without a U, made every volume smaller than the measured one, by 6% on average. Its competing phases and elements may have used any of our builds. Put on one zero, their energies agreed within 0.13 meV per atom in nine of ten, but about one magnetic run in fifty ended in another state."}, "notes": ["A learned potential took the relaxation's first steps, and DFT finished it. No distortion of lower symmetry was looked for, except any that an order of spins or orbitals brings, so the crystal may be unstable against one.", "The values with spin–orbit coupling rest on a further run, with no atom moved and the spins started along c. All the others leave it out. In our tests on six compounds, our DFT code and VASP differed by 0.01 eV per atom on average in the coupling's effect on the formation energy.", "The hull is built from a list of measured and predicted phases of these elements, in the same method. Most of those were relaxed by a learned potential and then loosely by DFT, which in a few left the potential's cell as it was.", "In our tests the cohesive energies of 22 transition metals missed by 0.4 eV per atom on average, and a compound carries its elements' errors in proportion.", "The states at the Fermi level are averaged over about 0.1 eV.", "The formation energy is relative to solid Hg, hcp Re and F₂ molecules.", "Without a U, r²SCAN+rVV10 can turn an insulating oxide or halide with moments into a metal.", "The magnetic orders were compared without spin–orbit coupling, which is strong on Re, and can change which is lowest.", "r²SCAN+rVV10 can give a metal moments that are too large, or that the real one lacks, and can choose the wrong order."], "caution": "Some of these results are doubtful; see the notes after them.", "structure": {"cell": {"a": 4.874, "c": 7.149}, "sites": [["Hg", "2c", "1/3", "2/3", 0], ["Re", "1b", 0, 0, 0.5], ["F", "6k", 0.3088, 0, 0.3431]], "relaxed_in": "r²SCAN+rVV10", "before_relaxation": {"source": "a calculated one from the Alexandria database", "space_group": "P-31m", "cell": {"a": 5.161, "c": 7.61}, "sites": [["Hg", "2c", "1/3", "2/3", 0], ["Re", "1b", 0, 0, 0.5], ["F", "6k", 0.2968, 0, 0.3531]]}}, "values": {"formation_energy_eV_per_atom": -1.891, "energy_above_hull_meV_per_atom": 20, "cohesive_energy_eV_per_atom": 3.54, "band_gap_eV": 0.0, "states_at_fermi_level_per_eV_per_atom": 0.37, "unenhanced_sommerfeld_coefficient_mJ_per_K2_per_mol_of_atoms": 0.88, "density_g_per_cm3": 7.92, "volume_Å3_per_atom": 16.34, "magnetic_order": "antiferromagnetic", "kind_of_order_is_decided_in_this_method": false, "net_moment_μB_per_formula_unit": 0.0, "formation_energy_with_spin_orbit_eV_per_atom": -1.88, "band_gap_with_spin_orbit_eV": 0.0, "states_at_fermi_level_with_spin_orbit_per_eV_per_atom": 0.35, "dimensions_of_bonding": 2, "is_polar": false, "nearest_neighbours_Å": {"Re–F": 1.88, "Hg–Hg": 2.81}, "neighbours": {"Hg": "3 Hg at 2.81 Å", "Re": "6 F at 1.88 Å [ReF₆ octahedron]", "F": "1 Re at 1.88 Å"}, "lowest_mixture_of_other_formulas": [{"formula": "ReF4", "space_group": "P-1", "share_of_atoms": 0.556, "formation_energy_eV_per_atom": -2.28, "structure_is_from": "our own calculations"}, {"formula": "HgF", "space_group": "I4/mmm", "share_of_atoms": 0.444, "formation_energy_eV_per_atom": -1.377, "structure_is_from": "the Materials Project"}], "energy_above_that_mixture_meV_per_atom": -13}, "notes_on_the_results": {"notes": ["The strongest bonds, judged by their lengths, form layers and separate ReF₆ groups, and the shortest contact between those is F–F at 2.92 Å. That joins two of one kind of part, and not parts of different kinds.", "The crystal lies 20 meV per atom above another structure of this formula, one from our own calculations in space group C2/m. That structure has a formation energy of −1.911 eV per atom and 16.1 Å³ per atom, and is listed with 9 atoms in its primitive cell. On its own mesh of k-points, that structure's gap is zero in r²SCAN+rVV10 (a full calculation may find another magnetic order, and a gap that differs by about 1 eV).", "The relaxed crystal is itself among the listed phases, one from Alexandria.", "The magnetic order is undecided, since the lowest states are too close to rank with confidence.", "In its magnetic order, a distortion strains the crystal by up to 0.8% and shifts atoms by up to 0.08 Å, which is averaged out in the structure that is given. Before that averaging, Re has 6 F (4 at 1.86 and 2 at 1.91 Å)."]}, "run_times": {"relaxation_and_ground_state": ["The learned potential PET-MAD, first guess at the structure, which DFT may not use (9 atoms): 20 s on 4 vCPUs (AMD EPYC).", "Our DFT code, r²SCAN+rVV10 single point, 2 runs (9 atoms, spin-polarised): 4 s (144 k-points, light settings) and 11 s (81 k-points) on 4 vCPUs.", "Our DFT code, r²SCAN+rVV10 relaxation, 3 runs (9 atoms, spin-polarised): from 37 s (700 k-points, 5 steps) to 64 s (320 k-points, 8 steps) on 4 vCPUs (Intel Xeon), summing to 2.6 min.", "Our DFT code, r²SCAN+rVV10 single point, 6 runs (9 atoms, light settings): from 8 s (245 k-points) to 21 s (144 k-points, spin-polarised) on 4 vCPUs (Intel Xeon), summing to 91 s.", "Our DFT code, r²SCAN+rVV10 single point, 5 runs (18 atoms, spin-polarised): from 5 s (96 k-points, light settings) to 29 s (324 k-points) on 16 vCPUs, summing to 63 s.", "Our DFT code, r²SCAN+rVV10 relaxation, 6 runs (18 atoms, spin-polarised): from 56 s (324 k-points, 7 steps) to 1.7 min (135 k-points, 19 steps) on 16 vCPUs, summing to 7.5 min.", "Our DFT code, r²SCAN+rVV10 single point with band energies (18 atoms, 324 k-points, bands at 218 k-points, spin-polarised): 34 s on 16 vCPUs (AMD EPYC).", "Our DFT code, r²SCAN+rVV10 single point with density of states (18 atoms, 60 k-points, 480-point k-mesh for the density of states, spin-polarised): 27 s on 16 vCPUs (AMD EPYC).", "Our DFT code, r²SCAN+rVV10+SOC single point with density of states (18 atoms, 60 k-points, 480-point k-mesh for the density of states): 84 s on 16 vCPUs (AMD EPYC).", "Together these used 3.2 vCPU-hours."]}}